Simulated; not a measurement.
{"formula": "CuInTe2", "space_group": "P-4m2", "property": "Seebeck coefficient against doping and temperature", "of": {"carriers": "holes"}, "method": {"name": "Boltzmann equation at a constant relaxation time, on HSE06's bands with spin–orbit coupling, as our own script fitted them to its levels and r²SCAN's", "program": "The DFT code and BoltzTraP2 26.3.1", "known_error": "In our tests on 16 doped crystals with gaps under 1 eV in r²SCAN, it missed 66 measured coefficients by 20 μV/K in the median, and nine in ten by under 70."}, "notes": ["BoltzTraP2 interpolated the bands from 219 k-points that symmetry leaves distinct, and misses further points near the edges by about 1 meV.", "The undoped values hang on the gap, and the coefficient above all on the assumption that electrons and holes have the same relaxation time. At 300 and 600 K they hold only for a perfect crystal, since a real one's defects can outnumber so few carriers. At 300 K the coefficient can be tens of μV/K off, since the sums count no state over 18 kT from the Fermi level.", "Each mass is that of one parabolic band with as many holes and the same conductivity or Seebeck coefficient. Those are of the holes alone, and count the undoped crystal's own among them.", "The values without an axis are for grains of all orientations side by side.", "While one sign of carrier conducts, the coefficient depends on how the relaxation time changes with energy, and not on its length. The second set of values has scattering in proportion to the density of states, which in doped crystals missed measurements by more, nearly always falling short, and sometimes had the wrong sign.", "Doping only moves the Fermi level in the static crystal's bands, which is crude at 10²¹ per cm³. Phonon drag and polarons are left out, and whether the crystal can be so doped or so heated isn't calculated.", "The remaining notes are on the crystal's structure and ground state.", "The ground state's two gaps alone don't show whether spin–orbit coupling has inverted the bands.", "r²SCAN+rVV10 puts Cu's and Ag's filled d levels too high, so such a compound's gap is typically 0.6 to 1.1 eV too narrow, and can close.", "With spin–orbit coupling a gap in r²SCAN+rVV10 is usually too narrow, unless the bands are inverted, so it needn't be nearer the real one than the gap without."], "caution": "Some of these results are doubtful; see the notes after them.", "structure": {"cell": {"a": 4.39, "c": 6.194}, "sites": [["Cu", "1a", 0, 0, 0], ["In", "1c", 0.5, 0.5, 0.5], ["Te", "2g", 0, 0.5, 0.217]], "relaxed_in": "r²SCAN+rVV10", "starting_structure": "a calculated one from the Materials Project"}, "values": {"net_doping_per_cm3": [1e+18, 1e+19, 1e+20, 1e+21], "seebeck_coefficient_microvolt_per_K": {"300 K": [417, 235, 91, 28], "600 K": [526, 336, 160, 56], "900 K": [150, 388, 213, 84]}, "seebeck_coefficient_with_scattering_by_density_of_states_microvolt_per_K": {"300 K": [302, 144, 55, 9], "600 K": [425, 253, 102, 19], "900 K": [-173, 286, 144, 29]}, "seebeck_coefficient_by_axis_microvolt_per_K": {"a": {"300 K": [414, 234, 92, 28], "600 K": [526, 336, 161, 56], "900 K": [139, 389, 214, 84]}, "c": {"300 K": [424, 237, 90, 28], "600 K": [526, 335, 158, 57], "900 K": [171, 387, 211, 84]}}, "conductivity_over_relaxation_time_1e18_per_ohm_m_s": {"300 K": [0.067, 0.64, 5.9, 47], "600 K": [0.06, 0.59, 5.6, 46], "900 K": [0.11, 0.56, 5.4, 45]}, "conductivity_over_relaxation_time_by_axis_1e18_per_ohm_m_s": {"a": {"300 K": [0.066, 0.62, 5.7, 47], "600 K": [0.059, 0.58, 5.5, 46], "900 K": [0.11, 0.55, 5.3, 45]}, "c": {"300 K": [0.068, 0.66, 6.1, 47], "600 K": [0.062, 0.61, 5.8, 47], "900 K": [0.11, 0.58, 5.5, 46]}}, "undoped_seebeck_coefficient_microvolt_per_K": {"300 K": -610, "600 K": -315, "900 K": -218}, "undoped_seebeck_coefficient_with_scattering_by_density_of_states_microvolt_per_K": {"300 K": -958, "600 K": -493, "900 K": -343}, "undoped_seebeck_coefficient_by_axis_microvolt_per_K": {"a": {"300 K": -615, "600 K": -326, "900 K": -228}, "c": {"300 K": -600, "600 K": -294, "900 K": -197}}, "undoped_conductivity_over_relaxation_time_1e18_per_ohm_m_s": {"300 K": 4.4e-06, "600 K": 0.0075, "900 K": 0.12}, "undoped_conductivity_over_relaxation_time_by_axis_1e18_per_ohm_m_s": {"a": {"300 K": 4.4e-06, "600 K": 0.0075, "900 K": 0.12}, "c": {"300 K": 4.3e-06, "600 K": 0.0074, "900 K": 0.12}}, "undoped_carriers_of_each_sign_per_cm3": {"300 K": 16000000000000.0, "600 K": 3.3e+16, "900 K": 5.8e+17}, "fermi_level_below_the_valence_band_top_eV": {"300 K": [-0.05, 0.02, 0.13, 0.45], "600 K": [-0.17, -0.05, 0.11, 0.44], "900 K": [-0.3, -0.14, 0.07, 0.42]}, "conductivity_mass_in_electron_masses": {"300 K": [0.42, 0.44, 0.48, 0.6], "600 K": [0.47, 0.48, 0.5, 0.61], "900 K": [0.51, 0.51, 0.53, 0.62]}, "seebeck_mass_in_electron_masses": {"300 K": [0.55, 0.6, 0.7, 0.94], "600 K": [0.67, 0.68, 0.72, 0.95], "900 K": [0.74, 0.74, 0.77, 0.98]}, "highest_power_factor_over_relaxation_time_1e10_W_per_m_K2_s": {"300 K": 5.1, "600 K": 16, "900 K": 32}, "doping_at_that_power_factor_per_cm3": {"300 K": 6e+19, "600 K": 5e+20, "900 K": 8e+20}, "seebeck_coefficient_at_that_power_factor_microvolt_per_K": {"300 K": 118, "600 K": 76, "900 K": 92}, "with_a_coefficient_of_at_least_100_microvolt_per_K": {"highest_power_factor_over_relaxation_time_1e10_W_per_m_K2_s": {"600 K": 15, "900 K": 32}, "doping_at_that_power_factor_per_cm3": {"600 K": 3e+20, "900 K": 7e+20}, "seebeck_coefficient_at_that_power_factor_microvolt_per_K": {"600 K": 102, "900 K": 101}}, "gap_of_these_bands_eV": 0.63}, "ground_state": {"method": "r²SCAN+rVV10", "program": "dft", "energy_above_hull_meV_per_atom": 0, "magnetic_order": "none"}, "notes_on_the_results": {"notes": ["The bands are r²SCAN's, corrected by a fit to HSE06's own levels at 51 k-points. Near the edges the fit misses a point that is left out of it by about 5 meV, on average.", "The bands have a gap of 0.63 eV, against a gap of 0.19 eV in r²SCAN with spin–orbit coupling.", "Within 0.3 eV of their top, the valence bands have maxima at Γ (one valley) and at Γ (one valley, 0.04 eV lower).", "The undoped crystal's own electrons and holes change the coefficient by 10 μV/K or more up to 10¹⁹ per cm³ at 900 K, and the second set's often at heavier doping and lower temperature too. Those values hang on the gap, and on giving electrons and holes the same relaxation time.", "The highest power factor is sought among the dopings of 10¹⁷ to 10²¹ per cm³ that give the coefficient the carriers' own sign, and leave the Fermi level within 0.5 eV of the gap. At 600 and 900 K its coefficient is under 100 μV/K in size, so the carriers' own conduction of heat would leave a poor thermoelectric."]}, "run_times": {"this_property": ["r²SCAN single point, 2 runs (4 atoms): 5 s (72 k-points) and 8 s (288 k-points) on 4 vCPUs (AMD EPYC).", "r²SCAN single point with band energies, 3 runs (4 atoms, 245 k-points): from 6 s (bands at 3 k-points) to 13 s (bands at 100 k-points) on 4 vCPUs (AMD EPYC), summing to 26 s.", "r²SCAN+SOC single point with band energies, 5 runs (4 atoms, 150 k-points): from 13 s (bands at 16 k-points) to 21 s (bands at 35 k-points) on 4 vCPUs (AMD EPYC), summing to 89 s.", "r²SCAN+SOC single point with band energies, 2 runs (4 atoms, 150 k-points): 13 s (bands at 76 k-points) and 14 s (bands at 86 k-points) on 16 vCPUs (AMD EPYC).", "Gaussian-process model of a hybrid's correction to the bands, 3 runs: 2 s each on 4 vCPUs (AMD EPYC), summing to 6 s.", "HSE06+SOC single point with band energies, 2 runs (4 atoms, 64 k-points, light settings): 64 s (bands at 20 k-points) and 71 s (bands at 16 k-points) on 16 vCPUs (AMD EPYC).", "BoltzTraP2, band interpolation and Boltzmann transport (4 atoms, 8 bands, 219 irreducible k-points): 15 s on 4 vCPUs (AMD EPYC).", "BoltzTraP2, band interpolation and search for valleys (4 atoms, 8 bands, 219 irreducible k-points): 14 s on 4 vCPUs (AMD EPYC).", "Together these used 54 vCPU-minutes."]}}